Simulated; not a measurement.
{"formula": "CaCuScTeSe2", "space_group": "Cmcm", "property": "orbital make-up of the electronic states", "method": {"name": "r²SCAN, with Löwdin's projections of the states", "program": "our DFT code", "known_error": "In our tests on 61 crystals, our DFT code and VASP agreed within 0.05 eV on a centre and 1 point on a share nine times in ten, but another choice of orbitals often changes a share by 10 to 60% of itself, and typically moves a centre by 0.1 eV, or by 0.3 for an early metal's d and 0.7 for a metal's p."}, "notes": ["Our DFT code projects the states on free atoms' orbitals, made orthogonal by Löwdin's method, and our own script averages over energy, so counts and shares are approximate.", "A shell's centre is the mean energy of the middle 80% of its filled states, over all its element's atoms, and its marks are the means around their 10% and 90% points. Its count includes its share of the bonds, so a formally empty shell has one too.", "Energies are from the valence-band top, and states are counted down to −12 eV, or −17 for Sc 3d, Te 5s, Te 5p and Se 4p. A shell may have gaps between its marks, so its centre is a mean and needn't be a level. Weight in a distant band can pull a mark far out, and the centre too.", "The shares of the highest filled and the lowest empty state are means over any states that are degenerate with them. Those within 0.3 eV can differ, since a flatter band nearby can outweigh that state.", "The rest of the states lies in shells that aren't named, such as most elements' outer s, or in no orbital, as between the atoms. Most metals' empty p shells aren't projected on, so their neighbours' counts and shares take in part of that weight.", "The empty d shell of Ca is projected on for the shares, and not for the counts.", "The d shells of Ca and Sc are wide enough to take in part of the neighbours' states, so their weight in the filled states can be too high.", "These states are calculated without spin–orbit coupling, which would split Se 4p and Te 5p.", "The remaining notes are on the crystal's structure and ground state.", "r²SCAN puts Cu's and Ag's filled d levels too high, so such a compound's gap is typically 0.6 to 1.1 eV too narrow, and can close."], "values": {"filled_shells": {"Cu 3d": {"electrons_per_atom": 9.8, "centre_eV": -2.72, "lower_mark_eV": -4.0, "upper_mark_eV": -1.4}, "Sc 3d": {"electrons_per_atom": 1.7, "centre_eV": null, "lower_mark_eV": null, "upper_mark_eV": -1.3}, "Te 5s": {"electrons_per_atom": 1.8, "centre_eV": -11.6, "lower_mark_eV": -11.9, "upper_mark_eV": -9.3}, "Te 5p": {"electrons_per_atom": 4.9, "centre_eV": -3.1, "lower_mark_eV": -5.1, "upper_mark_eV": -1.0}, "Se 4p": {"electrons_per_atom": 5.0, "centre_eV": -3.41, "lower_mark_eV": -5.0, "upper_mark_eV": -1.5}}, "shares_within_0.3_eV_of_the_valence_band_top_percent": {"Te 5p": 51, "Cu 3d": 22, "Se 4p": 17, "Ca 3d": 5, "Sc 3d": 3, "the rest": 2}, "shares_within_0.3_eV_of_the_conduction_band_bottom_percent": {"Sc 3d": 72, "Ca 3d": 15, "Se 4p": 5, "Cu 3d": 2, "Te 5p": 1, "the rest": 6}, "shares_of_the_highest_filled_state_percent": {"Te 5p": 61, "Cu 3d": 22, "Se 4p": 10, "Ca 3d": 6, "the rest": 1}, "shares_of_the_lowest_empty_state_percent": {"Sc 3d": 67, "Ca 3d": 19, "Cu 3d": 4, "Se 4p": 2, "Te 5p": 1, "the rest": 7}}, "structure": {"cell": {"a": 3.955, "b": 13.538, "c": 10.691}, "sites": [["Ca", "4c", 0, 0.2161, 0.25], ["Cu", "4c", 0, 0.5243, 0.25], ["Sc", "4a", 0, 0, 0], ["Te", "4c", 0, 0.9018, 0.25], ["Se", "8f", 0, 0.3707, 0.5678]], "relaxed_in": "r²SCAN", "starting_structure": "a calculated one from the Open Quantum Materials Database"}, "ground_state": {"method": "r²SCAN", "program": "our DFT code", "energy_above_hull_meV_per_atom": 61, "magnetic_order": "none"}, "notes_on_the_results": {"notes": ["Part of Sc 3d lies far down, among the s bands, which pull its lower mark down to −8.3 eV, and can pull its centre too, which comes out at −3.11 eV, so neither is given as a value."]}, "run_times": {"this_property": ["Our DFT code, r²SCAN single point with density of states, 2 runs (12 atoms, 192 k-points, 1,350-point k-mesh for the density of states): 42 to 44 s each on 16 vCPUs (AMD EPYC).", "Of these, the runs added for the analysis of the shells (methods run: r²SCAN) used 11 vCPU-minutes.", "Of these, the runs added for the analysis of the band edges (methods run: r²SCAN) used 12 vCPU-minutes.", "A calculation may also rest on runs that weren't added for it."]}}